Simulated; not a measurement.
{"property": "binding of a point defect to a dislocation", "host": "AlAs", "host_structure": "zinc-blende", "dislocation": "perfect 60° dislocation", "burgers_vector": "1/2⟨110⟩, 4.02 Å long", "line": "⟨110⟩", "glide_plane": "{111}", "core": "As core", "form": "glide set, with a 5/7 ring and a single period (rings as seen along the line)", "defect": "O in place of As", "series": ["Substitutes for As, and its vacancy, at the perfect 60° dislocation (As core) in AlAs, by defect", "O in place of As at the dislocations of AlAs, by dislocation"], "definition": "The defect's energy in the perfect crystal less that at its best place found at the core, each over the same cell without it, so that a positive value means attraction. The defect is defined by the atoms added and removed, and may take any shape. The main value has the Fermi level at the middle of each method's own gap, and on each side the charge that HSE06 makes stable there, among those found. The cores' own bands keep their filling.", "cell": "A periodic cell of 576 atoms, 16.1 Å long along the line, has two straight dislocations of opposite sign. Each lies 20 Å from the nearest other, and the cell was strained to cancel its mean stress, except along the line. They were begun undissociated, and the cell is too small for widely split partials. The two cores are chemically unlike, and can carry opposite charges, which shifts each one's electrostatic potential. One dislocation takes the defect.", "method": "Plane-wave PAW DFT in our DFT code, at 0 K, with no vibrations or spin–orbit coupling. Every run has a cutoff of 330 eV (the middle of its fade, and below the program's default for many elements), with our DFT code's larger frozen core for As, and Gaussian smearing of 0.01 eV. r²SCAN relaxed the structures, at its own lattice. The values in HSE06 and a dielectric-dependent r²SCAN hybrid (12.1% exact exchange, which is 1/ε∞ in r²SCAN) are single points on those. Each supercell's energy follows our DFT code's search for lower electronic states, magnetic ones included. The reference is a perfect supercell of 576 atoms with the same length along the line. Forces are under 0.02 eV/Å, at the k-point (¼, ¼, ¼). Charged cells have Kumagai and Oba's correction, with r²SCAN's static permittivity (a mean of 10.3), and the two cells are aligned by the potential at the atoms farthest from the cores. A charge counts only where our own test finds its carriers bound to the defect, and not spread through the cell or along a core. A carrier that only a hybrid's own relaxation would trap is missed.", "search": "At the core the learned potential PET-MAD made 57 relaxations, from unlike sites and from random leaps. At each charge of the main search another learned potential relaxed 37 starts. DFT relaxed 17 structures: the lowest of those and some sites picked for their strain or bonding, and at other charges its own lowest and some with a bond opened. The perfect crystal was searched likewise, with 14 in DFT.", "known_errors": "This kind of calculation missed its small check against measurements. In Si, r²SCAN binds neutral O 44% and neutral B 90% more strongly than measured, and neutral Au 53% more weakly, though measurements average over sites. A weaker check of sites, mostly against images of nitride alloys, passed with 9 of 10: in eight cases in GaN, AlN and diamond (four from one experiment) r²SCAN puts the solute on the observed side of the core, as its size alone would, and in GaN it picks the dislocation that gathers more Al, but not the one that gathers more Mg. Binding energies in other hosts, and the charge levels, are unchecked. In 15 repeats, a cell with 1.8 times the atoms changed r²SCAN's binding by 0.025 eV (3%) on average, and by up to 0.08 eV (20%) for a charged dopant in GaAs. In 5, a longer line changed it by 0.016 eV (1%) on average. In 29 random cases, two searches from different seeds, one twice as wide and neither with exchanges of atoms, gave main values within 0.05 eV in 25. For a vacancy and an interstitial in SiC they differed by 0.6 and 0.7 eV (19 and 66%). In 6 cases the energy at some charge differed by over 0.1 eV, so the other charges and the levels are less sure. On 67 bindings in 14 semiconductors, r²SCAN in VASP differed by 0.024 eV (2%) on average, and at most by 0.18 eV (43%), for Cu in InP. That leaves out five in which VASP ended in another spin state, and those in which it gave no value. In 58 tests of r²SCAN, PBEsol and RPBE on small cells, these settings gave forces within 0.5% of those at 600 eV with the default cores.", "doubts": ["A charged defect's binding here includes the electrostatic potential of a charged line, which depends on the distance to the other core, and in a real crystal on its screening.", "Some of these results are doubtful; see the notes after them."], "charge": {"at_the_core": 1, "in_the_perfect_crystal": 1}, "binding_energy_eV": {"r²SCAN": 2.58, "HSE06": 2.56, "dielectric-dependent r²SCAN hybrid": 2.65}, "agreement": "All find attraction. They span 0.09 eV, or 3% of their mean size.", "by_charge": {"+1": {"r²SCAN at the core": "3 Al at 1.85–1.91 Å, 0.0 μB", "r²SCAN in the perfect crystal": "3 Al at 1.93 Å, 0.0 μB", "binding_eV": {"r²SCAN": 2.58, "HSE06": 2.56}}, "0": {"r²SCAN at the core": "2 Al at 1.71 Å, 1.0 μB", "r²SCAN in the perfect crystal": "3 Al at 1.90–1.91 Å, 1.0 μB", "binding_eV": {"r²SCAN": 2.46}}, "−1": {"r²SCAN at the core": "3 Al at 1.84–1.92 Å, 0.0 μB", "r²SCAN in the perfect crystal": "3 Al at 1.84–1.97 Å, 0.0 μB", "binding_eV": {"r²SCAN": 2.84, "HSE06": 2.75}}, "−3": {"r²SCAN at the core": "changes the other dislocation's bonds, probably by passing carriers to it", "r²SCAN in the perfect crystal": "leaves electrons in a band"}}, "charge_levels": {"about": "Transitions between the charges that count, in eV above the perfect crystal's valence edge, so with no shallow, hydrogen-like ones. HSE06 has only the charges that r²SCAN makes stable, or nearly so, in or near its gap, at the core or in the crystal. The core's are given only within the window in which the clean core stays neutral, as judged by the clean array's bands and by opening or forming a bond to trap two carriers, with like trials of one. Here it's narrowed by a deeper trap, which separate runs found by relaxing a guest's charged form without the guest.", "r²SCAN": {"crystal's_gap": 1.81, "in_the_perfect_crystal": {"+1/0": 1.14, "0/−1": 1.29}, "window": [0.59, 1.35], "at_the_core": {"+1/−1": 1.09}, "binding_eV_with_the_Fermi_level_at_the_window's_ends": [2.58, 2.84]}, "HSE06": {"crystal's_gap": 2.09, "in_the_perfect_crystal": {"+1/0": 1.41, "0/−1": 1.45}, "window": [0.83, 1.65], "at_the_core": {"+1/−1": 1.34}, "binding_eV_with_the_Fermi_level_at_the_window's_ends": [2.56, 2.75]}}, "by_place": {"about": "r²SCAN's binding at each unlike place that it relaxed, with the charge +1 there and in the perfect crystal.", "columns": ["x from the core's middle (Å)", "y", "the clean site's volume (% over the crystal's)", "nearest atoms", "binding (eV)"], "rows": [[-2.0, -0.4, -4.3, "3 Al at 1.85–1.91 Å", 2.58], [1.4, -0.7, 8.5, "2 Al at 1.71–1.72 Å", 1.92], [-0.6, -3.8, -7.6, "3 Al at 1.85–1.88 Å", 1.89], [4.5, -0.3, -1.8, "3 Al at 1.87–1.90 Å", 1.85], [1.4, -0.7, 8.5, "2 Al at 1.71–1.72 Å", 0.97], [10.3, 10.5, 0.0, "3 Al at 1.92–1.94 Å", -0.01, "between the dislocations"]]}, "structures_in_r²SCAN": {"about": "Of the main states. Atoms are given in Å from the guest, with z along the line, and at the core y normal to {111}. The crystal's nearest neighbours are 2.46 Å apart. A Löwdin charge depends on its basis, and suits only a comparison of the two places.", "clean_core": {"period_ang": 4.02, "in_8.03_ang_of_line": {"rings_of_3_4_5_or_7_atoms": {"5": 2, "7": 6}, "atoms_without_their_four_usual_neighbours": {"As bonded to 2 Al and 1 As": 2, "As bonded to 3 Al and 1 As": 2}}, "shortest_and_longest_bonds_ang": {"Al–As": [2.38, 2.6], "As–As": [2.46, 2.46]}, "least_and_greatest_bond_angle_deg": [81, 135]}, "at_the_core": {"ang_from_the_core's_middle": 2.0, "side": "level with its middle", "clean_site's_Voronoi_volume_percent_over_the_crystal's": -4.3, "clean_site's_neighbours": {"Al": 3, "As": 1}, "electron's_potential_energy_at_the_clean_site_over_the_far_atoms'_eV": -0.14, "nearest_atoms": "3 Al at 1.85–1.91 Å", "ang_off_its_site": 0.66, "host_atoms_that_moved_over_0.3_bonds": 2, "Lowdin_charge_e": -0.82, "moment_added_to_the_cell_muB": 0.0, "charge_correction_eV": 0.08, "atoms": ["O 0.00 0.00 0.00", "Al -0.35 0.94 -1.55", "Al -0.06 -1.86 -0.11", "Al 0.18 0.86 1.69", "As 2.74 0.13 1.75", "As -2.50 0.38 2.11", "As -2.77 0.40 -1.83", "As 2.65 0.22 -2.34", "As 0.94 -2.97 1.81", "As -2.26 -2.88 -0.03", "As 0.57 0.14 -3.67", "As 0.98 -3.04 -2.05", "As 0.42 3.41 -1.65", "Al -3.75 1.27 0.21", "As 0.50 3.43 2.19", "As 0.39 0.22 4.12", "Al 3.21 -2.27 1.53", "Al -3.28 -1.97 1.98", "Al -3.31 -2.01 -2.00"]}, "in_the_perfect_crystal": {"nearest_atoms": "3 Al at 1.93 Å", "ang_off_its_site": 0.58, "host_atoms_that_moved_over_0.3_bonds": 0, "Lowdin_charge_e": -0.8, "moment_added_to_the_cell_muB": 0.0, "charge_correction_eV": 0.08, "atoms": ["O 0.00 0.00 0.00", "Al -1.14 0.81 1.32", "Al -0.19 -1.89 -0.32", "Al 1.72 0.81 -0.32", "As -0.24 0.17 3.51", "As 0.90 -3.04 1.56", "As 3.17 0.17 1.56", "Al -1.71 1.21 -2.97", "As 3.05 0.19 -2.37", "As 0.84 -2.94 -2.37", "As -1.37 3.31 1.44", "As -3.58 0.19 1.44", "As 1.95 3.31 -0.46", "As -2.48 -2.94 -0.46", "Al 3.23 -2.28 1.58", "Al -0.25 -2.28 3.59", "Al 2.07 1.00 3.59"]}}, "notes_on_the_results": {"doubts": ["Atoms over two bonds from the defect moved by up to 1.3 Å, so the core has shifted or been rebuilt, and the value holds for one defect in each 16 Å of line."]}, "run_times": ["r²SCAN relaxation of the host alone in the dipole's cell, with a search for lower electronic states, in our DFT code (576 atoms): 31 s on one H100.", "a search of a defect's sites and shapes, with the learned potential PET-MAD, 2 runs (576 atoms): 167 to 234 s each on 16 vCPUs (Intel Xeon).", "r²SCAN relaxation of the defect in the dipole's cell, with a search for lower electronic states, in our DFT code, 17 runs (576 atoms): 32 to 170 s each on one H100.", "relaxations with a learned potential, and not DFT, 8 runs (576 atoms): 3 to 12 s each on one shared H100.", "r²SCAN relaxation of the host after the guest has left, in the dipole's cell, with a search for lower electronic states, in our DFT code, 5 runs (576 atoms): 32 to 41 s each on one H100.", "HSE06 single point of the defect in the dipole's cell, with a search for lower electronic states, in our DFT code, 2 runs (576 atoms): 52 to 53 s each on one H100.", "HSE06 single point of the host alone in the dipole's cell, with a search for lower electronic states, in our DFT code (576 atoms): 49 s on one H100.", "r²SCAN relaxation of carriers that the clean core traps, in the dipole's cell, with a search for lower electronic states, in our DFT code, 8 runs (576 atoms): 31 to 216 s each on one H100.", "HSE06 single point of carriers that the clean core traps, in the dipole's cell, with a search for lower electronic states, in our DFT code, 2 runs (576 atoms): 49 to 68 s each on one H100.", "dielectric-dependent r²SCAN hybrid single point of the defect in the dipole's cell, with a search for lower electronic states, in our DFT code (576 atoms): 71 s on one H100.", "dielectric-dependent r²SCAN hybrid single point of the host alone in the dipole's cell, with a search for lower electronic states, in our DFT code (576 atoms): 70 s on one H100.", "r²SCAN relaxation of the host alone in the perfect supercell, with a search for lower electronic states, in our DFT code (576 atoms): 24 s on one H100.", "r²SCAN relaxation of the defect in the perfect supercell, with a search for lower electronic states, in our DFT code, 14 runs (576 atoms): 28 to 65 s each on one H100.", "HSE06 single point of the defect in the perfect supercell, with a search for lower electronic states, in our DFT code, 3 runs (576 atoms): 51 to 53 s each on one H100.", "HSE06 single point of the host alone in the perfect supercell, with a search for lower electronic states, in our DFT code (576 atoms): 50 s on one H100.", "dielectric-dependent r²SCAN hybrid single point of the defect in the perfect supercell, with a search for lower electronic states, in our DFT code (576 atoms): 70 s on one H100.", "dielectric-dependent r²SCAN hybrid single point of the host alone in the perfect supercell, with a search for lower electronic states, in our DFT code (576 atoms): 72 s on one H100."]}